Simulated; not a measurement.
{"formula": "Y2Mo3O12", "space_group": "Pba2", "property": "point defect", "of": {"defect": "Ce on Y's site", "site": ["Y", "4c", 0.0067, 0.1876, 0]}, "method": {"name": "HSE06 supercell at one k-point, with the atoms held where r²SCAN left them after a search in PBEsol, and corrected for its size", "program": "VASP 6.6.1, with our DFT code for the band gap and the permittivities, and pydefect 0.10.1 for the correction", "known_error": "Levels of a 4f shell weren't checked against measurement, but in r²SCAN Eu's lay 1.1 and 2.9 eV nearer the valence band, in two crystals, than an empirical model of spectra puts them."}, "notes": ["VASP then ran HSE06 on four of the defect's structures and on the perfect cell, with the atoms held. Those are the states that were stable in r²SCAN or might become so, with any other spin that lay lowest in PBEsol but that neither of the two could hold, and the hybrid hasn't tested any other charge. The valence-band top is the perfect cell's highest level, moved by r²SCAN's step from its k-point to the true top, and the gap of 5.0 eV is HSE06's by our DFT code.", "The remaining notes are on the crystal's structure and ground state.", "A real form can lie above another if it is made at high pressure or temperature. DFT can also misrank two forms, as r²SCAN puts rutile above anatase, and hcp Co above bcc.", "In a wide-gap oxide of Ti, V, Nb, Ta, Mo or W, the gap in r²SCAN is typically 0 to 15% below the measured edge of absorption, by our tests."], "caution": "Some of these results are doubtful; see the notes after them.", "structure": {"cell": {"a": 10.319, "b": 10.353, "c": 10.601}, "sites": [["Y", "4c", 0.0067, 0.1876, 0], ["Y", "4c", 0.1878, 0.5038, 0.4744], ["Mo", "4c", 0.0026, 0.7937, 0.38], ["Mo", "4c", 0.205, 0.5119, 0.0936], ["Mo", "4c", 0.2422, 0.7563, 0.7368], ["O", "4c", 0.0065, 0.3726, 0.4284], ["O", "4c", 0.0224, 0.1951, 0.2166], ["O", "4c", 0.1188, 0.1168, 0.4566], ["O", "4c", 0.1141, 0.3854, 0.0278], ["O", "4c", 0.122, 0.8291, 0.8306], ["O", "4c", 0.1279, 0.9945, 0.0476], ["O", "4c", 0.1446, 0.1807, 0.837], ["O", "4c", 0.1546, 0.665, 0.0419], ["O", "4c", 0.1589, 0.8475, 0.4185], ["O", "4c", 0.1695, 0.6421, 0.6363], ["O", "4c", 0.1823, 0.3746, 0.6427], ["O", "4c", 0.1921, 0.5105, 0.2583]], "relaxed_in": "r²SCAN", "starting_structure": "a measured one from the Crystallography Open Database"}, "values": {"stable_charges": null, "transition_levels": null}, "ground_state": {"method": "r²SCAN", "program": "our DFT code", "energy_above_hull_meV_per_atom": 7, "magnetic_order": "none"}, "notes_on_the_results": {"notes": ["Charges from +1 to −3 were calculated, in a supercell of 68 atoms whose images lie 10.3 Å apart. There, at one mean-value k-point, away from Γ, VASP relaxed 20 defect structures with PBEsol, and then, with r²SCAN, the best at each charge that the defect held. A relaxation stops, often at its first step in the second functional, once it is predicted to gain under 4 meV more in the first or 8 meV in the second, and that gain is counted. One that runs out of steps may have up to 50 meV left. The size correction (after Kumagai and Oba) uses a static permittivity of 8.2 to 8.4 by axis. Of two sites it is on the one that is lowest at a charge of +1, by 0.00 eV in PBEsol. Its other charges were started only there, and on another site its levels may differ.", "Its levels in HSE06 aren't settled, since not every run finished soundly.", "Counting from the valence-band top, the study from r²SCAN's energies, in the same gap, has (+1/0) at 2.70 eV.", "These further numbers aren't settled. By HSE06's own states, at +1 and 0, (+1/0) lies 2.25 eV above the valence-band top.", "The remaining notes are on the crystal's structure and ground state.", "The crystal lies 7 meV per atom above another structure of this formula, one built by analogy with a form of Sm₂Mo₃O₁₂, in space group C2/c."]}, "run_times": {"this_property": ["Our DFT code, r²SCAN single point (68 atoms, 3×3×3 k-mesh): 26 s on 16 vCPUs (AMD EPYC).", "Our DFT code, HSE06 single point with band energies (68 atoms, 4 k-points, bands at 2 k-points): 5.6 min on 32 vCPUs (AMD EPYC).", "Our DFT code, r²SCAN single point with band energies (68 atoms, 3×3×3 k-mesh, bands at 4 k-points): 28 s on 16 vCPUs (AMD EPYC).", "Our DFT code, r²SCAN DFPT Γ-point phonons, permittivity and Born charges with their ground state (68 atoms, 3×3×3 k-mesh, further k-points of its own for the field's response): 20 min on 16 vCPUs (AMD EPYC).", "pydefect, finite-size charge corrections, 24 runs: 2 to 4 s each on 4 vCPUs, summing to 53 s.", "Its runs, timed or not, include those on the perfect crystal, and the semilocal search for the defect's structures."]}}